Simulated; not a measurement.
{"formula": "NiFe2O4", "space_group": "Imma", "property": "the electronic and static permittivities, Born charges and optical vibrations at Γ", "method": {"name": "the dielectric response, starting from the crystal as relaxed in r²SCAN+D4", "program": "our DFT code", "run_in": "r²SCAN+D4, with HSE06's ε∞", "as_run": ["Our DFT code calculated the vibrations at Γ and the Born charges in r²SCAN+D4, from the forces and the Berry phases with atoms moved, for the relaxed crystal, in its magnetic order. Perturbation theory here doesn't take that functional with spin, so the electronic permittivity is HSE06's, on the same structure. In our tests HSE06's electronic permittivity was 5% below the measured one in MnO, and 7 to 25% below PBEsol+U's in four oxides."], "by_quantity": ["birefringence: HSE06, on the structure from r²SCAN+D4, of the electrons alone, at long wavelengths; in size", "electronic permittivity: HSE06, on the structure from r²SCAN+D4", "refractive index: HSE06, on the structure from r²SCAN+D4, of the electrons alone, at long wavelengths"], "in_general": "Perturbation theory gives the electronic permittivity and, except in most magnets, the Born charges. Where it can't take the ground state's functional, another stands in. Harmonic vibrations give the ions' part. Against measurements, r²SCAN's electronic permittivity was typically 5% off (HSE06's 2%), at worst 31% high or 66% low, and the top frequency 3%. Across 120 crystals, r²SCAN's static permittivity was typically 4% off below 20, and 21% above. Our DFT code gives the electrons' response and force constants. A repeat uses VASP. Our own scripts take slopes where runs give only forces or Berry phases, impose symmetry and sum rules, find the modes, and apply Gonze and Lee's formulas.", "caveats": ["The real crystal is a cubic inverse spinel, with Ni and Fe mixed on the octahedral sites. This is an ordered model of it, in Imma, whose a and b axes lie at 45° to the cube's."]}, "notes": ["Our DFT code calculated the vibrations at Γ and the Born charges in r²SCAN+D4, from the forces and the Berry phases with atoms moved, for the relaxed crystal, in its magnetic order. Perturbation theory here doesn't take that functional with spin, so the electronic permittivity is HSE06's, on the same structure. In our tests HSE06's electronic permittivity was 5% below the measured one in MnO, and 7 to 25% below PBEsol+U's in four oxides."], "structure": {"cell": {"a": 5.941, "b": 5.868, "c": 8.28}, "sites": [["Ni", "4a", 0, 0, 0], ["Fe", "4c", 0.25, 0.25, 0.25], ["Fe", "4e", 0, 0.25, 0.6211], ["O", "8h", 0, 0.0121, 0.2476], ["O", "8i", 0.2404, 0.25, 0.0077]], "relaxed_in": "r²SCAN+D4", "starting_structure": "a calculated one from the Materials Project"}, "values": {"electronic_permittivity": "5.37 (in HSE06, on the structure from r²SCAN+D4)", "static_permittivity": 16.5, "refractive_index": "2.318 (in HSE06, on the structure from r²SCAN+D4)", "birefringence": "0.064 (in HSE06, on the structure from r²SCAN+D4)", "lowest_optical_vibration_at_Γ_in_cm⁻¹": "132 (in r²SCAN+D4)", "highest_vibration_at_Γ_without_the_longitudinal_shift_in_cm⁻¹": "667 (in r²SCAN+D4)", "highest_vibration_at_Γ_with_the_longitudinal_shift_in_cm⁻¹": 697}, "notes_on_the_results": {"notes": ["Electronic permittivity ε∞, with the ions held: 5.48 along a, 5.19 along b and 5.44 along c, with a mean of 5.37. Well below the gap and above the vibrations, the mean gives a refractive index of 2.318, and the birefringence is 0.064.", "Born charges in e, as means over directions: Ni +1.65 (principal values +1.25, +1.84 and +1.85), Fe1 +4.20 (principal values +3.62, +4.39 and +4.59), Fe2 +3.23, O1 −2.36 (principal values −3.17, −2.21 and −1.69), O2 −2.18 (principal values −3.16, −1.87 and −1.50).", "Static permittivity, with the ions free and the cell held: 22.0 along a, 13.1 along b and 14.3 along c, with a mean of 16.5. Of the 11.1 that the ions add to the mean, 2.72 comes from the vibration at 297 cm⁻¹ (kinetic energy 76% O and 16% Ni), 1.48 from that at 137 cm⁻¹ (71% Fe and 24% Ni) and 1.48 from that at 359 cm⁻¹ (71% O and 22% Ni). The polar vibrations' mean frequency, weighted by what each adds and taken over inverse squares, is 237 cm⁻¹.", "Optical vibrations at Γ, without the longitudinal shift, run from 132 to 667 cm⁻¹, and number 39. The lowest one's kinetic energy is 87% Fe, and the highest one's 100% O. With the field that a long polar wave brings, the highest frequency in any direction is 697 cm⁻¹, and that vibration's kinetic energy is 78% O and 19% Fe.", "For comparison, the crystal was relaxed again and calculated wholly in PBEsol, with a U of 3.5 eV on Fe and 6.2 eV on Ni, without dispersion forces. Its volume there is 0.5% larger. That gives a mean electronic permittivity of 6.88 and a static one of 15.7, with the lowest vibration at 139 cm⁻¹."]}, "run_times": {"this_calculation": ["Our DFT code, r²SCAN+D4 finite-difference Γ-point phonons with their ground state (14 atoms, 144 k-points, spin-polarised): 16 min on 16 vCPUs (Intel Xeon).", "Our DFT code, r²SCAN+D4 single point with Berry-phase polarisation, 17 runs (14 atoms, 7×7×7 k-mesh, spin-polarised): 52 s to 3.4 min each on 16 vCPUs, summing to 30 min.", "Our DFT code, HSE06 single point (14 atoms, 4×4×4 k-mesh, spin-polarised): 2.4 min on 16 vCPUs (Intel Xeon).", "Our DFT code, HSE06 DFPT permittivity and Born charges with their ground state (14 atoms, 4×4×4 k-mesh, spin-polarised): 12 min on 32 vCPUs (Intel Xeon).", "Our DFT code, PBEsol+U single point, 2 runs (14 atoms, spin-polarised): 14 s (4×4×4 k-mesh) and 34 s (300 k-points) on 4 vCPUs (AMD EPYC).", "Our DFT code, PBEsol+U relaxation (14 atoms, 4×4×4 k-mesh, spin-polarised, 6 steps): 55 s on 4 vCPUs (AMD EPYC).", "Our DFT code, PBEsol+U single point with band energies (14 atoms, 300 k-points, bands at 93 k-points, spin-polarised): 22 s on 16 vCPUs (Intel Xeon).", "Our DFT code, PBEsol+U single point with band energies (14 atoms, 300 k-points, bands at 4 k-points, spin-polarised): 31 s on 4 vCPUs (AMD EPYC).", "Our DFT code, PBEsol+U DFPT Γ-point phonons, permittivity and Born charges with their ground state (14 atoms, 5×5×5 k-mesh, 6×6×6 k-mesh for the field's response in a reduced basis, spin-polarised): 5.0 min on 16 vCPUs (AMD EPYC).", "Together these used 21 vCPU-hours."]}}